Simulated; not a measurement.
{"material": "K(110) on Mg-ended KMgF₃(001) (cubic perovskite structure)", "family": "metal films on oxides and halides", "design": {"metal": "K(110)", "substrate": "KMgF3(001):Mg"}, "interface": "K(110) on Mg-ended KMgF₃(001) (cubic perovskite structure)", "metal_structure": "bcc", "model": "A clean film on a clean face, at 0 K. It is strained to a common cell with at least six of its atoms to a layer, and never to a smaller one or a multiple of that, even where the two lattices match, so it usually meets the face at many different sites. The work of adhesion is the work to part them, or twice the metal's surface energy if that is less. The contact angle follows from it by the Young–Dupré equation.", "method": "r²SCAN+rVV10 with PAW at 450 eV, in the DFT code. The learned potential PET-MAD searched for the face's reconstruction and the film's placing, and DFT relaxed the lowest that it found, with the ceramic's lower half held and the film's outer layers rigid. There is no dipole correction. Each material's crystal and surface energy, and an insulator's band edges, were calculated once beforehand, and aren't among this design's timed runs.", "check_against_measurements": {"summary": "The work of adhesion was compared with published wetting, mostly read at second hand (Harding 1970, Ogino 1973, Li 1992, Gladkikh 2015, and others). Nearly all is of liquid drops, whose works were divided by 0.78, the median ratio of the liquids' measured tensions to the calculated surface energies. On 46 pairs, changes were 0.73 J/m² off, against 0.84 for predicting none, but changes of substrate alone were no better than predicting none, and Fe, Co and Ni on silica came out about 1 J/m² too low. So the least change is supported only for a change of metal. A single contact angle, fitted to all pairs, does better, at 0.60. Pairs that reacted in the laboratory were left out, though some are allowed here, such as Ti on MgO. The angle was not scored, and the height and the barrier are unchecked. Three pairs that were found later, on Y₂O₃ and BaTiO₃, were missed by 0.4 to 0.6 J/m², and leave those figures nearly as they are. Only 16 of the listed crystals were compared, so the rest are unchecked, as are films of Sb, Bi and compounds.", "properties": {"work of adhesion": {"bar": "missed, with an error in a change of 0.73 J/m² where at most 0.45 was allowed, and 73% of signs right where 80% were needed", "least_change_taken_as_resolved": "0.8 J/m²"}}, "failed": {"a work of adhesion's change between two substrates": "an error in a change of 0.68 J/m², against a bar of 0.45 and 0.60 for predicting no change"}}, "known_limit": "The work to part is the strained film's, while the metal's surface energy is the unstrained one. The contact angle, the cap on the work of adhesion and any interface energy therefore mix the two, and may be biased where the strain changes the film's area by over 5%, as it does in this cell. The size of that bias wasn't calculated.", "warnings": ["This face's ending names its highest atoms, or an ionic crystal's highest cation, which needn't make up its whole outer plane."], "caution": "Some of these results are doubtful; see the notes after them.", "work_of_adhesion_J_per_m2": 0.26, "work_to_part_J_per_m2": 0.3, "work_to_part_before_sides_relax_J_per_m2": 0.42, "work_to_part_by_PET_MAD_J_per_m2": 0.42, "given_back_as_sides_relax_J_per_m2": {"film": 0.09, "ceramic": 0.03}, "contact_angle_degrees": 0, "metal_surface_energy_J_per_m2": 0.13, "ceramic_surface_energy_mean_of_both_faces_J_per_m2": 0.71, "first_layer_above_highest_ceramic_atom_angstrom": 2.18, "first_layer_to_nearest_ceramic_atom": {"K–K": {"least_angstrom": 4.25, "mean_angstrom": 4.26, "film_atoms": 6, "film_atoms_near_the_least": 6, "near_means_within_angstrom": 0.35}, "K–F": {"least_angstrom": 2.78, "mean_angstrom": 2.89, "film_atoms": 6, "film_atoms_near_the_least": 6, "near_means_within_angstrom": 0.35}, "K–Mg": {"least_angstrom": 3.41, "mean_angstrom": 3.55, "film_atoms": 6, "film_atoms_near_the_least": 6, "near_means_within_angstrom": 0.35}}, "in_the_top_angstrom_of_a_cell_of_the_bare_face": "2 F and 1 Mg", "area_angstrom2": 125.6, "film_principal_strains": [0.0569, -0.0035], "angle_as_laid_between_film_shortest_in_plane_bond_and_face_shortest_repeat_degrees": 8.1, "k_mesh": [5, 1, 1], "electron_barrier_with_HSE06_edges_eV": 1.79, "ceramic_HSE06_gap_on_its_mesh_eV": 9.72, "barrier_range_over_the_middle_atoms_eV": 0.3, "barrier_definition": "The bulk's HSE06 conduction edge, lined up on the electrostatic potential at the slab's middle atoms, less the slab's r²SCAN+rVV10 Fermi level. The range is the span of those atoms' line-ups. That span is between single sites of a thin, relaxed slab, and isn't the mean's error. In 173 test designs the innermost atoms alone moved the mean by at most about 0.25 eV.", "bulk_HSE06_and_r2SCAN_edges_seconds_on_16_CPUs": 21, "crystals": ["KMgF₃ is indexed in Pm-3m, with a = 3.962 Å, as DFT relaxed it. It started from the Crystallography Open Database's entry 9006966, which PET-MAD relaxed first."], "structure_relaxed_by_PET_MAD": {"cell_angstrom": [[3.962, 3.962, 0.0], [-15.849, 15.849, 0.0], [0.0, 0.0, 34.541]], "elements": ["K", "K", "K", "K", "K", "K", "K", "K", "F", "F", "F", "F", "F", "F", "F", "F", "Mg", "Mg", "Mg", "Mg", "Mg", "Mg", "Mg", "Mg", "F", "F", "F", "F", "F", "F", "F", "F", "F", "F", "F", "F", "F", "F", "F", "F", "K", "K", "K", "K", "K", "K", "K", "K", "F", "F", "F", "F", "F", "F", "F", "F", "Mg", "Mg", "Mg", "Mg", "Mg", "Mg", "Mg", "Mg", "F", "F", "F", "F", "F", "F", "F", "F", "F", "F", "F", "F", "F", "F", "F", "F", "K", "K", "K", "K", "K", "K", "K", "K", "F", "F", "F", "F", "F", "F", "F", "F", "Mg", "Mg", "Mg", "Mg", "Mg", "Mg", "Mg", "Mg", "F", "F", "F", "F", "F", "F", "F", "F", "F", "F", "F", "F", "F", "F", "F", "F", "K", "K", "K", "K", "K", "K", "K", "K", "K", "K", "K", "K", "K", "K", "K", "K", "K", "K", "K", "K", "K", "K", "K", "K"], "positions_angstrom": [[-11.886, 11.886, 5.567], [-11.886, 15.848, 5.567], [-7.924, 7.924, 5.567], [-7.924, 11.886, 5.567], [-3.962, 3.962, 5.567], [-3.962, 7.924, 5.567], [-15.848, 15.848, 5.567], [0.0, 3.962, 5.567], [-9.906, 13.868, 5.5], [-9.906, 17.83, 5.5], [-5.943, 9.905, 5.5], [-5.943, 13.868, 5.5], [-1.981, 5.943, 5.5], [-1.981, 9.905, 5.5], [1.981, 1.981, 5.5], [1.981, 5.943, 5.5], [-9.905, 13.868, 7.466], [-13.867, 13.868, 7.466], [-5.943, 9.906, 7.466], [-9.905, 9.906, 7.466], [-1.981, 5.943, 7.466], [-5.943, 5.943, 7.466], [1.981, 1.981, 7.466], [-1.981, 1.981, 7.466], [-11.886, 13.867, 7.494], [-11.886, 17.83, 7.494], [-7.924, 9.905, 7.494], [-7.924, 13.867, 7.494], [-3.962, 5.943, 7.494], [-3.962, 9.905, 7.494], [0.0, 1.981, 7.494], [0.0, 5.943, 7.494], [-9.905, 11.886, 7.494], [-9.905, 15.849, 7.494], [-5.943, 7.924, 7.494], [-5.943, 11.886, 7.494], [-1.981, 3.962, 7.494], [-1.981, 7.924, 7.494], [-13.868, 15.849, 7.494], [1.981, 3.962, 7.494], [-11.886, 11.886, 9.465], [-11.886, 15.848, 9.465], [-7.924, 7.924, 9.465], [-7.924, 11.886, 9.465], [-3.962, 3.962, 9.465], [-3.962, 7.924, 9.465], [0.0, 0.0, 9.465], [-0.0, 3.962, 9.465], [-9.905, 13.868, 9.465], [-13.867, 13.868, 9.465], [-5.943, 9.905, 9.465], [-9.905, 9.905, 9.465], [-1.981, 5.943, 9.465], [-5.943, 5.943, 9.465], [1.981, 1.981, 9.465], [-1.981, 1.981, 9.465], [-9.908, 13.873, 11.42], [-13.869, 13.872, 11.411], [-5.941, 9.906, 11.422], [-9.906, 9.91, 11.422], [-1.979, 5.943, 11.41], [-5.94, 5.942, 11.419], [1.982, 1.982, 11.407], [-1.982, 1.984, 11.407], [-11.881, 13.859, 11.533], [-11.877, 17.822, 11.51], [-7.924, 9.907, 11.546], [-7.923, 13.866, 11.543], [-3.967, 5.955, 11.532], [-3.962, 9.911, 11.543], [0.0, 1.982, 11.51], [-0.008, 5.953, 11.51], [-9.901, 11.888, 11.544], [-9.895, 15.845, 11.533], [-5.947, 7.926, 11.543], [-5.943, 11.888, 11.546], [-1.99, 3.972, 11.51], [-1.991, 7.931, 11.532], [-13.858, 15.841, 11.51], [1.981, 3.963, 11.51], [-11.898, 11.902, 13.412], [-11.899, 15.865, 13.393], [-7.915, 7.92, 13.418], [-7.928, 11.895, 13.417], [-3.945, 3.948, 13.39], [-3.946, 7.912, 13.41], [-0.006, 0.009, 13.389], [0.009, 3.956, 13.39], [-9.913, 13.876, 13.545], [-13.861, 13.861, 13.506], [-5.938, 9.901, 13.538], [-9.91, 9.911, 13.539], [-1.988, 5.95, 13.505], [-5.934, 5.934, 13.543], [2.008, 1.956, 13.447], [-2.007, 2.006, 13.448], [-9.942, 13.912, 15.467], [-13.928, 13.935, 15.416], [-5.931, 9.902, 15.459], [-9.914, 9.923, 15.461], [-1.919, 5.887, 15.415], [-5.904, 5.912, 15.465], [1.934, 2.033, 15.351], [-1.933, 1.936, 15.353], [-11.924, 13.889, 15.74], [-11.922, 17.811, 15.629], [-7.921, 9.909, 15.723], [-7.938, 13.881, 15.732], [-3.922, 5.93, 15.74], [-3.945, 9.9, 15.731], [0.0, 1.985, 15.485], [0.036, 5.967, 15.626], [-9.913, 11.908, 15.73], [-9.923, 15.893, 15.739], [-5.933, 7.915, 15.728], [-5.941, 11.892, 15.72], [-2.004, 3.93, 15.625], [-1.961, 7.891, 15.737], [-13.848, 15.889, 15.627], [1.98, 3.965, 15.489], [-15.629, 23.56, 17.729], [-8.147, 20.039, 17.743], [-19.79, 27.716, 17.761], [-15.782, 27.671, 17.749], [-23.848, 31.774, 17.755], [-19.831, 31.719, 17.758], [-12.319, 24.205, 21.386], [-11.468, 19.398, 21.396], [-17.599, 29.489, 21.685], [-17.06, 24.99, 21.635], [-22.563, 34.451, 21.647], [-22.036, 29.963, 21.688], [-14.205, 22.124, 25.292], [-9.583, 21.464, 25.292], [-19.488, 27.407, 25.292], [-14.866, 26.746, 25.292], [-24.771, 32.69, 25.292], [-20.148, 32.029, 25.292], [-12.224, 24.105, 29.041], [-11.564, 19.483, 29.041], [-17.507, 29.388, 29.041], [-16.847, 24.765, 29.041], [-22.79, 34.671, 29.041], [-22.13, 30.048, 29.041]]}, "structure_relaxed_by_DFT": {"cell_angstrom": [[3.962, 3.962, 0.0], [-15.849, 15.849, 0.0], [0.0, 0.0, 34.541]], "elements": ["K", "K", "K", "K", "K", "K", "K", "K", "F", "F", "F", "F", "F", "F", "F", "F", "Mg", "Mg", "Mg", "Mg", "Mg", "Mg", "Mg", "Mg", "F", "F", "F", "F", "F", "F", "F", "F", "F", "F", "F", "F", "F", "F", "F", "F", "K", "K", "K", "K", "K", "K", "K", "K", "F", "F", "F", "F", "F", "F", "F", "F", "Mg", "Mg", "Mg", "Mg", "Mg", "Mg", "Mg", "Mg", "F", "F", "F", "F", "F", "F", "F", "F", "F", "F", "F", "F", "F", "F", "F", "F", "K", "K", "K", "K", "K", "K", "K", "K", "F", "F", "F", "F", "F", "F", "F", "F", "Mg", "Mg", "Mg", "Mg", "Mg", "Mg", "Mg", "Mg", "F", "F", "F", "F", "F", "F", "F", "F", "F", "F", "F", "F", "F", "F", "F", "F", "K", "K", "K", "K", "K", "K", "K", "K", "K", "K", "K", "K", "K", "K", "K", "K", "K", "K", "K", "K", "K", "K", "K", "K"], "positions_angstrom": [[-11.886, 11.886, 5.567], [-11.886, 15.848, 5.567], [-7.924, 7.924, 5.567], [-7.924, 11.886, 5.567], [-3.962, 3.962, 5.567], [-3.962, 7.924, 5.567], [-15.848, 15.848, 5.567], [0.0, 3.962, 5.567], [-9.906, 13.868, 5.5], [-9.906, 17.83, 5.5], [-5.943, 9.905, 5.5], [-5.943, 13.868, 5.5], [-1.981, 5.943, 5.5], [-1.981, 9.905, 5.5], [1.981, 1.981, 5.5], [1.981, 5.943, 5.5], [-9.905, 13.868, 7.466], [-13.867, 13.868, 7.466], [-5.943, 9.906, 7.466], [-9.905, 9.906, 7.466], [-1.981, 5.943, 7.466], [-5.943, 5.943, 7.466], [1.981, 1.981, 7.466], [-1.981, 1.981, 7.466], [-11.886, 13.867, 7.494], [-11.886, 17.83, 7.494], [-7.924, 9.905, 7.494], [-7.924, 13.867, 7.494], [-3.962, 5.943, 7.494], [-3.962, 9.905, 7.494], [0.0, 1.981, 7.494], [0.0, 5.943, 7.494], [-9.905, 11.886, 7.494], [-9.905, 15.849, 7.494], [-5.943, 7.924, 7.494], [-5.943, 11.886, 7.494], [-1.981, 3.962, 7.494], [-1.981, 7.924, 7.494], [-13.868, 15.849, 7.494], [1.981, 3.962, 7.494], [-11.886, 11.886, 9.465], [-11.886, 15.848, 9.465], [-7.924, 7.924, 9.465], [-7.924, 11.886, 9.465], [-3.962, 3.962, 9.465], [-3.962, 7.924, 9.465], [0.0, 0.0, 9.465], [0.0, 3.962, 9.465], [-9.905, 13.868, 9.465], [-13.867, 13.868, 9.465], [-5.943, 9.905, 9.465], [-9.905, 9.905, 9.465], [-1.981, 5.943, 9.465], [-5.943, 5.943, 9.465], [1.981, 1.981, 9.465], [-1.981, 1.981, 9.465], [-9.908, 13.871, 11.452], [-13.869, 13.87, 11.438], [-5.943, 9.905, 11.454], [-9.906, 9.907, 11.454], [-1.979, 5.941, 11.438], [-5.941, 5.94, 11.452], [1.983, 1.98, 11.422], [-1.982, 1.982, 11.422], [-11.886, 13.864, 11.472], [-11.881, 17.826, 11.442], [-7.925, 9.906, 11.479], [-7.925, 13.867, 11.482], [-3.962, 5.947, 11.472], [-3.962, 9.906, 11.482], [0.0, 1.981, 11.446], [-0.004, 5.947, 11.442], [-9.904, 11.888, 11.482], [-9.901, 15.849, 11.472], [-5.944, 7.923, 11.482], [-5.943, 11.887, 11.48], [-1.985, 3.967, 11.442], [-1.985, 7.924, 11.472], [-13.863, 15.844, 11.442], [1.981, 3.962, 11.446], [-11.902, 11.904, 13.464], [-11.902, 15.865, 13.441], [-7.917, 7.916, 13.467], [-7.933, 11.896, 13.466], [-3.946, 3.946, 13.44], [-3.947, 7.908, 13.464], [-0.004, 0.005, 13.425], [0.005, 3.958, 13.425], [-9.922, 13.886, 13.465], [-13.885, 13.887, 13.442], [-5.943, 9.904, 13.468], [-9.907, 9.909, 13.47], [-1.963, 5.925, 13.441], [-5.926, 5.925, 13.462], [2.006, 1.957, 13.386], [-2.005, 2.006, 13.386], [-9.944, 13.907, 15.429], [-13.928, 13.929, 15.396], [-5.936, 9.896, 15.431], [-9.915, 9.915, 15.432], [-1.92, 5.882, 15.395], [-5.906, 5.903, 15.426], [1.934, 2.029, 15.326], [-1.933, 1.934, 15.326], [-11.93, 13.886, 15.512], [-11.931, 17.806, 15.473], [-7.926, 9.906, 15.528], [-7.946, 13.885, 15.51], [-3.919, 5.924, 15.51], [-3.942, 9.889, 15.506], [0.0, 1.982, 15.311], [0.044, 5.968, 15.472], [-9.92, 11.909, 15.508], [-9.922, 15.894, 15.512], [-5.928, 7.902, 15.504], [-5.946, 11.887, 15.524], [-2.006, 3.917, 15.474], [-1.965, 7.879, 15.512], [-13.842, 15.894, 15.474], [1.981, 3.962, 15.312], [-15.575, 23.496, 17.673], [-8.202, 20.091, 17.677], [-19.779, 27.701, 17.747], [-15.768, 27.649, 17.709], [-23.853, 31.779, 17.712], [-19.843, 31.73, 17.749], [-12.262, 24.149, 20.99], [-11.518, 19.446, 20.992], [-17.59, 29.478, 21.443], [-17.018, 24.942, 21.46], [-22.611, 34.5, 21.463], [-22.037, 29.964, 21.448], [-14.202, 22.126, 25.115], [-9.58, 21.465, 25.115], [-19.485, 27.409, 25.115], [-14.863, 26.748, 25.115], [-24.768, 32.691, 25.115], [-20.146, 32.031, 25.115], [-12.221, 24.107, 28.864], [-11.561, 19.484, 28.864], [-17.504, 29.39, 28.864], [-16.844, 24.767, 28.864], [-22.787, 34.672, 28.864], [-22.127, 30.05, 28.864]]}, "work_of_adhesion_is_capped": "The calculated work to part is larger than the metal's own work of cohesion, so the work of adhesion is the latter. The work to part is the interface's, and a margin of under about 0.1 J/m² doesn't settle which would break first.", "notes_on_the_results": {"warnings": ["The first layer's atoms have moved sideways against one another by 1.4 Å in rms, so that layer has turned or rearranged under the rest of the film, and the results are for that structure. In PET-MAD this placing takes 0.42 J/m² to part, against a median of 0.39 for all 16."]}, "run_times": ["search of a film's placings with PET-MAD (144 atoms): 133 s on 16 vCPUs (AMD EPYC).", "r²SCAN+rVV10 relaxation of a slab, 5 runs (24 to 144 atoms): 15 to 641 s each on 16 vCPUs (AMD EPYC, Intel Xeon).", "r²SCAN+rVV10 levels of a slab (144 atoms): 117 s on 16 vCPUs (AMD EPYC)."]}